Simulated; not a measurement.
{"step": "Ni(CH3CH(CH2)NC(CH3)NCH(CH3)CH3)(iPr-amd)* → Ni(iPr-amd)* + CH3CH(CH2)NC(CH3)NCH(CH3)CH3*", "abbreviations": {"iPr-amd": "N,N'-diisopropylacetamidinate, C8H17N2"}, "face": "NiAl(110)", "about": "Part of a network of reactions for the thermal atomic layer deposition of NiAl on itself. The slab was cut from the crystal at rev-vdW-DF2's lattice (a = 2.881 Å), and is 6.2 Å thick, with its lowest 50% of atoms held and Al and Ni outermost. In rev-vdW-DF2 it had the lowest surface energy of 8 endings of 5 low-index faces that aren't polar, each in its smallest cell, at chemical potentials midway between those of the film's equilibria with its two neighbouring solids. In rev-vdW-DF2's tests of this slab with Cl, CO and an adatom, a finer k-mesh than the energies' moved an energy of adsorption by up to 0.02 eV (1.2%), a wider cell (where the site was the same) by 0.01 eV (1.1%), and more held layers by 0.04 eV (2.9%), where the percentages are of those energies' mean size.", "method": "Plane-wave PAW DFT in our DFT code. rev-vdW-DF2 made the structures and vibrations, from starts that learned potentials proposed, and r²SCAN+rVV10, optB88-vdW and RPBE are single points on those structures. optB88-vdW is close kin to rev-vdW-DF2, so their agreement shows little, and RPBE has no dispersion, so it binds large fragments too weakly. A star marks what is adsorbed. Each fragment is alone in its cell on a clean face, where a film that grows is crowded and rough. Energies are electronic, with no zero-point energy unless they say so. The slab is Al56Ni56, with its lowest 56 atoms held, in a cell of 1.64 nm² by 25 Å, with a dipole correction. Its k-mesh is 2×2 shifted for structures and 3×3 for energies, which are extrapolated from a Gaussian smearing of 0.2 eV. Each energy had a search for lower electronic states. rev-vdW-DF2's also tested for a magnet, and the other methods have spin only where it found one. Wavenumbers are with the slab held still, so by the reduced mass the stretch of a bond to one of its atoms is too low, by up to about half where that atom is much the lighter. Reactants and products are each at their lowest found, and apart, from runs that aren't among those timed here. Atoms count as bonded within 1.22 times the sum of their covalent radii plus 0.1 Å, and hollows of different stacking aren't told apart.", "search": "The learned potential PET-MAD began 32 scans, and refined the lowest, which it also tried at 24 other places. Another learned potential climbed from 32 copies of the lowest tops. DFT tried 4 of the lowest paths, and a lower one may exist. Moves between sites and conformers are taken to be faster than the step. One calculator jumped between all these structures, which is the likely cause of any warning on its trajectory's energy.", "known_errors": ["Against 15 barriers of small molecules on Ru, Rh, Ir and NiAl, derived from measurements (three are those of functionals that match molecular beams, one of them RPBE), the mean absolute error was 0.41 eV (46% of the mean size) in rev-vdW-DF2, 0.50 (55%) in r²SCAN+rVV10, 0.35 (39%) in optB88-vdW and 0.16 (18%) in RPBE. On average rev-vdW-DF2 put the 7 from the gas 0.56 eV (77%) too low, the 5 splittings on the surface 0.29 eV (31%) too low and the 3 recombinations 0.28 eV (22%) too high. In rev-vdW-DF2, 29 differences between them of over 0.2 eV (0.87 on average) were 58% off, and 86% had the right sign. So rev-vdW-DF2 missed our pass mark (0.2 eV and 25%, with differences under 50% off and 85% right in sign). RPBE met it. Trends between faces are barely tested. No measured case had a halogen, a precursor or a large ligand, or was on Mo or a silicide.", "In all 26 whole reactions that were checked against tabulated enthalpies (of metal halides, carbonyls and RuO₄), all four methods put the way from the gaseous precursor to the film too far uphill, by a mean 1.6 to 1.9 eV a molecule (47% to 57% of the mean size). Their spread doesn't show this error, and how it's shared among the steps is unknown.", "A random 162 steps were searched again on PET-MAD alone, about three times as hard and from another seed. In rev-vdW-DF2 its top was over 0.1 eV lower (about 14% of a typical barrier) in 24, and that much higher in 11. Only 10 of the lower ones were converged saddles that lead to the products, and those were at most 0.5 eV lower.", "As a test of the program alone, VASP made r²SCAN+rVV10 single points on the same structures for 1099 steps of smaller fragments without spin. Its barriers differed from our DFT code's by a mean 0.004 eV (0.6% of their mean size), and by at most 0.03."], "outcome": "The top is a saddle that was converged on DFT's forces, with a negative curvature along its mode. DFT relaxations from its two sides gave the structures before and after it. Those could stop at 0.05 eV/Å, so either may be a shelf and no true minimum.", "top_above_the_reactants_eV": {"rev-vdW-DF2": 0.33, "r²SCAN+rVV10": 0.26, "optB88-vdW": 0.29, "RPBE": 0.01, "range": "0.32 eV, 144% of their mean size (0.07 eV without RPBE)"}, "reaction_energy_eV": {"rev-vdW-DF2": -0.16, "r²SCAN+rVV10": -0.15, "optB88-vdW": -0.14, "RPBE": -1.05, "range": "0.91 eV, 243% of their mean size (0.02 eV without RPBE)", "signs": "agree"}, "rates": {"about": "By transition-state theory, at kT/h over the highest in free energy of the top and the two sides, with no tunnelling, diffusion or count of equivalent paths. Where two fragments meet, a constant is per site, and is to be multiplied by both coverages. The adsorbate's atoms vibrate harmonically on a rigid slab, with imaginary modes and those under 50 cm⁻¹ raised to that, which understates the entropy of what is loosely bound.", "°C": [200, 300, 400], "forward": {"rev-vdW-DF2_zero_point_change_to_the_top_eV": 0.01, "rev-vdW-DF2_prefactor_over_the_top_at_300_°C_per_s": "9.5e+12", "log10_rate_constant_per_s": {"rev-vdW-DF2": [9.3, 10.0, 10.4], "r²SCAN+rVV10": [10.1, 10.6, 11.0], "optB88-vdW": [9.8, 10.4, 10.8], "RPBE": [12.8, 12.8, 12.9], "range": [3.5, 2.8, 2.5], "range_without_RPBE": [0.8, 0.6, 0.6]}}, "backward": {"rev-vdW-DF2_zero_point_change_to_the_top_eV": 0.01, "rev-vdW-DF2_prefactor_over_the_top_at_300_°C_per_s": "3.4e+11", "log10_rate_constant_per_s": {"rev-vdW-DF2": [6.2, 7.1, 7.7], "r²SCAN+rVV10": [7.1, 7.9, 8.4], "optB88-vdW": [7.0, 7.8, 8.3], "RPBE": [0.2, 2.2, 3.6], "range": [6.9, 5.7, 4.8], "range_without_RPBE": [0.9, 0.8, 0.7]}}}, "in_rev-vdW-DF2": {"apart": {"Ni(CH3CH(CH2)NC(CH3)NCH(CH3)CH3)(iPr-amd)*": "Ni to 2 Al and 2 Ni; C to 1 Al and 1 Ni; N to 1 Al (×4)", "Ni(iPr-amd)*": "Ni to 2 Al and 2 Ni; N to 1 Al", "CH3CH(CH2)NC(CH3)NCH(CH3)CH3*": "C to 1 Al and 1 Ni; N to 1 Al (×2)"}, "along_the_path": {"before": {"eV_against_the_top_on_the_structures_mesh": -0.33, "parting_Ni1–N17_Å": 1.98, "bonded": "Ni to 2 Al and 2 Ni; C to 1 Al and 1 Ni; N to 1 Al (×4)"}, "top": {"eV_against_the_top_on_the_structures_mesh": 0.0, "parting_Ni1–N17_Å": 2.3, "bonded": "Ni to 2 Al and 2 Ni; C to 1 Al and 1 Ni; N to 1 Al (×3)"}, "after": {"eV_against_the_top_on_the_structures_mesh": -0.16, "parting_Ni1–N17_Å": 3.08, "bonded": "Ni to 2 Al and 2 Ni; C to 1 Al and 1 Ni; N to 1 Al (×3)"}}, "at_the_top": {"bonds_to_the_slab_Å": {"Ni1–Al(s)": [2.39, 2.66], "Ni1–Ni(s)": [2.4, 2.45], "C2–Al(s)": [2.13], "C2–Ni(s)": [2.26], "N11–Al(s)": [1.97], "N17–Al(s)": [2.03], "N44–Al(s)": [1.99]}, "own_bonds_Å": {"C2–C5": 1.54, "C5–C7": 1.53, "C5–N11": 1.48, "N11–C12": 1.33, "C12–C13": 1.51, "Ni1–N17": 2.3, "C12–N17": 1.37, "N17–C18": 1.5, "C18–C20": 1.53, "C18–C24": 1.53, "C28–C32": 1.51, "Ni1–N33": 1.93, "C32–N33": 1.35, "N33–C34": 1.49, "C34–C36": 1.53, "C34–C40": 1.53, "C32–N44": 1.34, "N44–C45": 1.49, "C45–C47": 1.54, "C45–C51": 1.53}, "bader_charge_e": -2.37, "bader_charges_e": {"Ni1": -0.04, "C2": -0.64, "C5": 0.34, "C7": 0.0, "N11": -1.33, "C12": 0.97, "C13": 0.02, "N17": -1.29, "C18": 0.3, "C20": 0.01, "C24": 0.01, "C28": 0.02, "C32": 1.0, "N33": -1.12, "C34": 0.32, "C36": 0.02, "C40": 0.01, "N44": -1.32, "C45": 0.33, "C47": 0.02, "C51": 0.02}, "work_function_eV": {"clean": 4.87, "with_it": 3.41}, "d_band_centre_of_the_bonded_atoms_when_clean_eV": -1.54, "moment_of_the_cell_μB": 0.27, "largest_move_of_a_slab_atom_Å": 0.53, "wavenumbers_cm-1": "81i 49 58 64 70 77 86 94 100 105 107 111 130 138 148 153 161 170 178 187 196 200 207 215 219 232 239 258 265 266 276 290 300 305 315 333 343 368 387 400 404 408 416 424 428 463 480 509 526 553 557 567 580 685 709 760 768 791 831 862 864 895 898 899 908 914 928 930 933 952 984 989 998 1007 1016 1017 1031 1104 1106 1107 1112 1118 1122 1123 1135 1149 1152 1165 1168 1274 1279 1282 1287 1290 1299 1314 1331 1337 1339 1342 1343 1347 1349 1355 1362 1364 1366 1399 1405 1406 1417 1418 1423 1426 1427 1430 1433 1433 1437 1438 1440 1442 1444 1445 1454 1459 1463 1465 1479 2601 2793 2803 2807 2893 2905 2930 2932 2933 2937 2938 2941 2953 2963 2976 2978 2994 2995 2997 2998 2998 3001 3002 3006 3008 3014 3017 3020 3026 3028 3042 3089 3111", "structure_Å": "Ni1 0.00 0.00 1.59; C2 -5.97 -0.24 1.75; H3 -6.32 0.84 1.75; H4 -6.82 -0.73 2.24; C5 -4.75 -0.31 2.68; H6 -5.00 0.27 3.58; C7 -4.45 -1.75 3.11; H8 -5.36 -2.21 3.54; H9 -3.65 -1.81 3.85; H10 -4.16 -2.36 2.23; N11 -3.59 0.33 2.03; C12 -2.66 0.95 2.77; C13 -2.82 0.97 4.27; H14 -3.64 1.65 4.56; H15 -3.07 -0.03 4.65; H16 -1.91 1.30 4.77; N17 -1.59 1.56 2.18; C18 -0.91 2.70 2.90; H19 -0.43 3.25 2.07; C20 0.25 2.30 3.81; H21 -0.04 1.69 4.68; H22 0.75 3.21 4.18; H23 1.00 1.73 3.23; C24 -1.86 3.72 3.53; H25 -2.18 3.47 4.54; H26 -2.75 3.86 2.89; H27 -1.35 4.69 3.57; C28 2.55 -0.79 4.71; H29 1.64 -1.15 5.20; H30 2.83 0.15 5.19; H31 3.35 -1.51 4.90; C32 2.31 -0.57 3.23; N33 1.18 -1.06 2.69; C34 0.54 -2.30 3.19; H35 0.08 -2.73 2.28; C36 -0.63 -2.05 4.14; H37 -1.33 -1.34 3.67; H38 -1.17 -2.99 4.34; H39 -0.31 -1.63 5.11; C40 1.50 -3.40 3.68; H41 1.81 -3.29 4.72; H42 2.39 -3.44 3.03; H43 0.99 -4.37 3.59; N44 3.18 0.15 2.51; C45 4.30 0.91 3.12; H46 4.90 1.21 2.23; C47 5.29 0.12 3.99; H48 4.98 0.03 5.04; H49 6.26 0.64 3.97; H50 5.44 -0.90 3.58; C51 3.86 2.23 3.75; H52 4.75 2.81 4.05; H53 3.29 2.83 3.02; H54 3.23 2.09 4.64; Al(s) 1.01 -1.49 0.01; Al(s) -1.35 1.80 0.18; Ni(s) -1.37 -0.74 -0.29; Ni(s) 1.07 1.12 -0.24; Al(s) -6.05 -1.48 0.03; Ni(s) -6.11 1.02 -0.12; Al(s) -3.65 0.18 0.07; Al(s) 3.26 0.19 0.52"}}, "run_times": ["a search for a fragment's poses with the learned potential PET-MAD (166 atoms): 2,516 s on 16 vCPUs (AMD EPYC).", "a search for a step's saddles with the learned potential PET-MAD (166 atoms): 3,129 s on 16 vCPUs (Intel Xeon).", "rev-vdW-DF2 search for a saddle and its ends in our DFT code, with the learned potential PET-MAD choosing the steps, 2 runs (166 atoms): 1,670 to 2,329 s each on 16 vCPUs (AMD EPYC).", "rev-vdW-DF2 relaxation of a slab in our DFT code (112 atoms): 39 s on 16 vCPUs (AMD EPYC).", "rev-vdW-DF2 single point on a slab in our DFT code, with a search for lower electronic states, 2 runs (112 atoms): 30 to 340 s each on 16 vCPUs (AMD EPYC).", "r²SCAN+rVV10 single point on a slab in our DFT code, with a search for lower electronic states (112 atoms): 181 s on 16 vCPUs (AMD EPYC).", "optB88-vdW single point on a slab in our DFT code, with a search for lower electronic states (112 atoms): 49 s on 16 vCPUs (AMD EPYC).", "RPBE single point on a slab in our DFT code, with a search for lower electronic states (112 atoms): 39 s on 16 vCPUs (AMD EPYC).", "searches for saddles and their ends with a learned potential, and not DFT (166 atoms): 23 s on one shared H100.", "rev-vdW-DF2 single point on a slab in our DFT code, with a search for lower electronic states (166 atoms): 793 s on 32 vCPUs (Intel Xeon).", "r²SCAN+rVV10 single point on a slab in our DFT code, with a search for lower electronic states (166 atoms): 632 s on 32 vCPUs (Intel Xeon).", "optB88-vdW single point on a slab in our DFT code, with a search for lower electronic states (166 atoms): 314 s on 32 vCPUs (Intel Xeon).", "RPBE single point on a slab in our DFT code, with a search for lower electronic states (166 atoms): 167 s on 32 vCPUs (AMD EPYC).", "rev-vdW-DF2 force constants of an adsorbate by finite differences in our DFT code, 9 runs (166 atoms): 1,461 to 6,635 s each on 16 vCPUs (AMD EPYC, Intel Xeon)."]}